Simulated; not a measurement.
{"formula": "Tm2S3", "space_group": "Ia-3", "property": "relaxed structure and ground state", "method": {"name": "r²SCAN+D3", "program": "our DFT code", "in_general": "The crystal is relaxed with density functional theory in our DFT code, a plane-wave PAW code, using r²SCAN+D3, with spin. That is r²SCAN, a meta-GGA functional, with the D3(BJ) correction for dispersion forces. DFT starts from a learned potential's guess (PET-MAD or PET-OMat) where that lies near the starting structure, and from the starting structure too where the guess goes far. A few collinear magnetic orders are tried wherever a moment survives, and the relaxation keeps the starting symmetry unless such an order lowers it. All this is at 0 K, for perfectly ordered crystals, without zero-point energy, spin–orbit coupling or a Hubbard U. D3 adds an attraction between pairs of atoms, whose strength goes by their elements and their numbers of neighbours. It is used with Becke–Johnson damping and without its three-body term. D4 has one, but its pair terms differ too, since they depend on charges and have other fitted numbers. In the binding between layers, chains or molecules, that difference outweighed the triples in about half of 38 crystals that we compared. For some elements the pairs' strength can change abruptly with the number of neighbours, which put steps of up to 75 meV per atom in the energies of their measured crystals as we scaled the cells. Such steps turned up with Cr, Mn, Fe, Co, Ni, Ge, Mo, Tc, Ru, Pd, In, Sn, W, Re, Tl and Pb, though seldom with some of them.", "caveats": ["Tm's empty 4f level may really lie below the conduction band, and narrow the gap.", "Holding 4f in the core leaves false steps in formation energy. Beyond La's own error against measurement, our sesquioxides in plain r²SCAN are bound too weakly by 0.4 eV for each Pr, 0.25 for Nd and 0.1 for Sm, and too strongly by up to 0.1 for Tb to Er and 0.2 for Tm.", "The steps are smaller in alloys. The energy above competing phases mostly cancels these steps. A frozen 4f shell overstates the lanthanides' contraction. In our r²SCAN tests against measured cells, insulators' volumes were typically 2% too large with Pr or Nd and 1 to 2% too small with Dy to Tm, against 0.5% too large with Y, La or Lu.", "Our PAW files hold the 4f electrons of Tm in the core, as those of a trivalent ion, so its 4f moments and levels are left out unless a method treats that shell by name."]}, "notes": ["Tm is calculated as trivalent, with its 4f electrons held in the core, so their moment and levels are left out. Its PAW file is pslibrary's, regenerated by Quantum ESPRESSO 7.5's atomic code with an added f projector that was set by agreement with VASP.", "Holding 4f in the core leaves false steps in formation energy. Beyond La's own error against measurement, our sesquioxides in plain r²SCAN are bound too weakly by 0.4 eV for each Pr, 0.25 for Nd and 0.1 for Sm, and too strongly by up to 0.1 for Tb to Er and 0.2 for Tm. Gd's and Lu's, with 4f in the valence, are 0.15 and 0.2 too weak on that scale. The steps are smaller in alloys. The energy above competing phases mostly cancels these steps. A frozen 4f shell overstates the lanthanides' contraction. In our r²SCAN tests against measured cells, insulators' volumes were typically 2% too large with Pr or Nd and 1 to 2% too small with Dy to Tm, against 0.5% too large with Y, La or Lu. Tm's empty 4f level may really lie below the conduction band, and narrow the gap."], "structure": {"cell": {"a": 12.431}, "sites": [["Tm", "8a", 0, 0, 0], ["Tm", "24d", 0.2984, 0, 0.25], ["S", "48e", 0.0889, 0.1439, 0.6334]], "relaxed_in": "r²SCAN+D3", "starting_structure": "a measured one from the Crystallography Open Database", "before_relaxation": {"space_group": "Ia-3", "cell": {"a": 12.489}, "sites": [["Tm", "8a", 0, 0, 0], ["Tm", "24d", 0.2978, 0, 0.25], ["S", "48e", 0.0891, 0.1438, 0.6334]]}}, "values": {"volume_Å3_per_atom": 24.01, "density_g_per_cm3": 6.0, "formation_energy_eV_per_atom": -2.42, "band_gap_eV": 2.6, "least_direct_gap_eV": 2.6, "magnetic_order_without_4f_moments": "none"}, "measured": ["Measured at an unlisted temperature: a = 12.489 Å (Zhurnal Neorganicheskoi Khimii 35, 869, 1990; COD 1537163). The relaxed volume is 1.4% smaller. In the measured cell, the relaxed fractional coordinates put every atom within 0.01 Å of its measured place."], "notes_on_the_results": {"notes": ["Relaxed Tm₂S₃: space group Ia-3, 40 atoms in the primitive cell, 24.01 Å³ per atom, 6.00 g/cm³", "Neighbours: Tm1 has 6 S at 2.68 Å [TmS₆ octahedron, angles 83 to 97°]. Tm2 has 6 S (2 at 2.68 and 4 at 2.70 Å). S has 4 Tm (2 at 2.68 and 2 at 2.70 Å). The shortest Tm–Tm distance is 3.99 Å.", "Formation energy: −2.420 eV per atom, from hcp Tm (space group P6_3/mmc, with weak ferromagnetic 5d moments in r²SCAN+D3) and orthorhombic S₈ (space group Fddd).", "Magnetism: no moments survive from a start with parallel spins. Tm's 4f moment is left out, since its 4f electrons are held in the core.", "Band gap (r²SCAN+D3): 2.60 eV, direct, at Γ."]}, "run_times": {"this_calculation": ["The learned potential PET-OMat, first guess at the structure, which DFT may not use (40 atoms): 7 s on 4 vCPUs (Intel Xeon).", "Our DFT code, r²SCAN+D3 single point, 2 runs (40 atoms): 9 s (3×3×3 k-mesh, spin-polarised) and 17 s (4×4×4 k-mesh) on 16 vCPUs (AMD EPYC).", "Our DFT code, r²SCAN+D3 relaxation (40 atoms, 3×3×3 k-mesh, 4 steps): 10 s on 16 vCPUs (AMD EPYC).", "Our DFT code, r²SCAN+D3 single point with band energies, 2 runs (40 atoms, 3×3×3 k-mesh): 6 s (bands at 2 k-points) and 8 s (bands at 8 k-points) on 16 vCPUs (AMD EPYC).", "s-dftd3, D3 dispersion energies at several volumes (40 atoms): 2 s on 4 vCPUs (Intel Xeon).", "Together these used 14 vCPU-minutes."]}}